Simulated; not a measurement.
{"formula": "SrMnOSe", "space_group": "P2_1/m", "property": "electric field gradients and quadrupole couplings", "method": {"name": "r²SCAN", "program": "dft", "known_error": "In our tests on 74 crystals, none a known magnet or with a U, 83 quadrupole couplings lay typically 10% from the measured ones, but small ones can be far off, and in four salts with nearly degenerate d orbitals Fe's Mössbauer splittings were mostly 1.6 to 3 times too large."}, "notes": ["The gradients are for atoms at rest. Vzz is the tensor's principal value of largest size. A coupling is the size of eQVzz/h, for the isotope's tabulated quadrupole moment Q (Stone, IAEA, INDC(NDS)-0833, 2021).", "The gradients are those of the magnetic state, whose order, uneven filling of the orbitals or slight distortion can give a site a gradient or an asymmetry that the structure's symmetry forbids. Where it makes a site's atoms differ, the largest is given. An NQR line leaves out the hyperfine field of that order, which would split it.", "The remaining notes are on the crystal's structure and ground state.", "r²SCAN can choose the wrong magnetic order, or give one to a crystal that really has none."], "caution": "The crystal's structure or ground state is in some doubt; see the notes after the results.", "values": {"sites": {"Sr": {"Vzz_1e21_V_per_m2": 7.94, "asymmetry": 0.75, "isotope": "87Sr", "quadrupole_coupling_size_MHz": 58.6, "highest_NQR_line_MHz": 9.31}, "Mn": {"Vzz_1e21_V_per_m2": -7.92, "asymmetry": 0.01, "Vzz_axis": "towards a neighbouring O", "isotope": "55Mn", "quadrupole_coupling_size_MHz": 63.2, "highest_NQR_line_MHz": 18.9}, "O": {"Vzz_1e21_V_per_m2": 2.26, "asymmetry": 0.07, "isotope": "17O", "quadrupole_coupling_size_MHz": 1.4, "highest_NQR_line_MHz": 0.42}, "Se": {"Vzz_1e21_V_per_m2": -5.58, "asymmetry": 0.07}}}, "structure": {"cell": {"a": 6.951, "b": 4.144, "c": 7.058, "beta": 118.63}, "sites": [["Sr", "2e", 0.1257, 0.25, 0.3666], ["Mn", "2e", 0.5602, 0.25, 0.1704], ["O", "2e", 0.8167, 0.25, 0.4401], ["Se", "2e", 0.6797, 0.25, 0.8797]], "relaxed_in": "r²SCAN", "starting_structure": "a calculated one from the Open Quantum Materials Database"}, "ground_state": {"method": "r²SCAN", "program": "dft", "energy_above_hull_meV_per_atom": 70, "magnetic_order": "antiferromagnetic"}, "notes_on_the_results": {"notes": ["By Löwdin's projections, Mn's d orbitals hold 5.41 electrons, and dxy + dx²−y² − (dxz + dyz)/2 − dz² is −0.04, with z along the axis of Vzz. These counts move charge from anions to cations, so they compare only between sites with like neighbours, and to about 0.03 electron. A positive imbalance makes Vzz more positive, but uneven p orbitals, which aren't counted, often outweigh it.", "The remaining notes are on the crystal's structure and ground state.", "The crystal's relaxation began in space group P4/nmm with 8 atoms in the primitive cell, and didn't keep that symmetry.", "The pattern of the opposed spins is in doubt, since the order that was lowest in rougher runs seems to lack a change of structure by which the ground state gained.", "Without a U, the gap in r²SCAN of a compound with moments on an open d shell can be several times too narrow."]}, "run_times": {"this_property": ["r²SCAN single point with electric field gradients (16 atoms, 135 k-points, spin-polarised): 2.3 min on 16 vCPUs (Intel Xeon).", "r²SCAN single point (16 atoms, 135 k-points, spin-polarised): 68 s on 16 vCPUs (AMD EPYC).", "Together these used 54 vCPU-minutes."]}}